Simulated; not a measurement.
{"formula": "Li3Mn2ZrSe6", "space_group": "C2/m", "property": "magnetocrystalline anisotropy and orbital moments", "method": {"name": "r²SCAN with spin–orbit coupling, in the projected form, by second variation, summed by tetrahedra", "program": "dft", "known_error": "On 20 ferromagnetic metals in our tests, given their measured structures and orders, it had the measured easy direction for 16 and the anisotropy constant within a factor of two for 10, but another order can reverse its sign. r²SCAN has no unique form for spins that can tilt. On 60 random magnets with small cells, in the DFT code but with smearing, older PAW data and coarser k-meshes, the spin–orbit part in its multicollinear form, which we trust less, differed from the projected form's by a median of 21%, and had the other sign for 6. In the projected form, second variation came within 10% of self-consistent runs for 56 of the 58 of those that had both."}, "notes": ["The anisotropy field is 2K/M, the magnetic hardness is √(K/μ₀M²), and the bound on the energy product is for a coercivity as large as that field.", "The anisotropy is for 0 K, and includes the dipolar energy. We haven't tested the orbital moments against measurements.", "An element's sites are numbered as they come in the structure.", "The remaining notes are on the crystal's structure and ground state.", "Without a U, r²SCAN can turn an insulating sulfide or selenide with moments into a metal, as r²SCAN did GaV₄S₈ in our tests, though most such metals had no gap in HSE06 either.", "r²SCAN can give a metal moments that are too large, or that the real one lacks, and can choose the wrong order."], "structure": {"cell": {"a": 6.57, "b": 11.446, "c": 6.744, "beta": 108.73}, "sites": [["Li", "2a", 0, 0, 0], ["Li", "4g", 0, 0.3328, 0], ["Mn", "4h", 0, 0.1663, 0.5], ["Zr", "2d", 0, 0.5, 0.5], ["Se", "4i", 0.2448, 0, 0.7406], ["Se", "8j", 0.2492, 0.3321, 0.7385]], "relaxed_in": "r²SCAN", "starting_structure": "a calculated one from the Alexandria database"}, "values": {"anisotropy_constant_MJ_per_m3": 0.1, "anisotropy_energy_meV_per_magnetic_atom": 0.078, "easy_axis": "[0.76 0 1]", "hard_axis": "b", "direction_is_clear_of_the_k_point_error": true, "anisotropy_field_T": 0.6, "magnetic_hardness_parameter": 0.83, "bound_on_the_energy_product_kJ_per_m3": 38, "spin_magnetisation_T": 0.44, "orbital_moments_μB": {"spins along [0.76 0 1]": {"Mn": 0.02, "Zr": 0.003, "Se1": 0.004, "Se2": 0.01}, "spins along [1 0 −0.54]": {"Mn": 0.018, "Zr": -0.001, "Se1": 0.016, "Se2": 0.003}}}, "ground_state": {"method": "r²SCAN", "program": "dft", "energy_above_hull_meV_per_atom": 21, "magnetic_order": "ferromagnetic"}, "notes_on_the_results": {"notes": ["Spin–orbit coupling is added to the collinear state by second variation. In r²SCAN the spin moments within atomic spheres are Mn 4.22, Zr 0.06 μB.", "The easiest direction is [0.76 0 1]. Spins along [1 0 −0.54] cost 0.078 meV per magnetic atom more, and along b, the hardest, 0.342. The barrier between the first two is K = 0.104 MJ/m³, to within about 0.035 from the k-points and how they are summed.", "In meV per magnetic atom, the energy along [1 0 −0.54] less that along [0.76 0 1] is made of +0.051 from spin–orbit coupling in second variation with smearing, +0.053 from removing the smearing and −0.026 from the dipolar fields between the atoms (without a sample's shape). Half the change in each element's spin–orbit energy is Li +0.000, Mn +0.007, Zr −0.022, Se +0.062. That splits what two elements cause together equally between them, and would add up to the first part if second order were exact. The shares leave out what removing the smearing adds, so they are at best a rough guide to which element causes the anisotropy.", "Orbital moments are means over a site's atoms, projected on orthogonalised (Löwdin) atomic orbitals, in second variation, and positive where parallel to the atom's spin.", "The dipolar part is summed over the spin density of the run without spin–orbit coupling. It leaves out each atom's field on itself, taking an atom to be all the points that lie nearest to it. With touching spheres as the atoms, it would be −0.025 meV per magnetic atom, in place of −0.026.", "In its projected form, r²SCAN sees the spin density only along the direction that is being tested, so a tilt of the spins away from that direction has no exchange field.", "The finest k-mesh has 1,440 points. The directions' energies are summed on it by tetrahedra, which have no smearing but converge more slowly with the k-mesh. The density, the spin and orbital moments and the elements' shares have a Gaussian smearing of 0.1 eV. The PAW data and the cutoff, of 528 eV, are the defaults of the DFT code.", "The remaining notes are on the crystal's structure and ground state.", "The ground state's Fermi level lies about 0.4 eV below a gap of about 0.5 eV, with 1 hole between them for every 12 atoms."]}, "run_times": {"this_property": ["r²SCAN single point (12 atoms, 180 k-points, spin-polarised): 45 s on 8 vCPUs (Intel Xeon).", "NumPy and SciPy, dipolar sum over the spin density: 10 s on 8 vCPUs (Intel Xeon).", "r²SCAN single point with force-theorem magnetic anisotropy, continued from the converged state (12 atoms, 180 k-points, 1,440-point k-mesh for the non-self-consistent bands, spin-polarised): 8.9 min on 8 vCPUs (Intel Xeon).", "Together these used 79 vCPU-minutes."]}}